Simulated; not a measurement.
{"formula": "Mg3In2Sn4", "space_group": "C2/m", "property": "optical response and colour of a metal", "method": {"name": "r²SCAN", "program": "dft", "known_error": "In our tests on 21 metals, its reflectance near 633 nm missed the measured one by 4 percentage points in the median, but by 19 to 28 in copper, TiN and AuAl₂, and in an earlier test by 38 in VN."}, "notes": ["The spectrum is that of independent particles, without local fields or spin–orbit coupling. The free electrons' damping isn't calculated, but taken as 0.1 eV. The transitions between bands are smeared by 0.1 eV, and their lifetimes, which would smooth peaks and dips, are left out.", "A reflectance is a flat surface's at normal incidence, and the colour is that of its mirror reflection in daylight. They and ε are means over polarisations. The film is free-standing and has that mean ε, and the sunlight is AM1.5G. The sphere is far smaller than the wavelength, and a value for a range is a mean over photon energy.", "The lowest plasmon is taken as the first energy at which ε₁ rises through zero with an ε₂ under 2, or under 5 if that zero is sharp. The strongest peak of energy loss can lie far higher. Over 8 eV ε₁ often grazes zero, so the plasmon can be many eV wide, and another zero could have counted. Its energy hasn't been tested against measurement.", "The remaining notes are on the crystal's structure and ground state.", "r²SCAN puts grey tin, the reference for Sn, about 0.1 eV per atom too far below white tin, the metal (against the real difference in Mehl et al., arXiv:2010.07168). So a metal's formation energy can be about 0.1 eV too high for each Sn atom, as our fit to measured intermetallics also finds, with a wide scatter. That changes its energy above the hull only where elemental Sn is a competing phase."], "structure": {"cell": {"a": 10.338, "b": 4.46, "c": 10.097, "beta": 107.65}, "sites": [["Mg", "2a", 0, 0, 0], ["Mg", "4i", 0.3371, 0, 0.4349], ["In", "4i", 0.3295, 0, 0.7718], ["Sn", "4i", 0.0205, 0, 0.3508], ["Sn", "4i", 0.3351, 0, 0.1069]], "relaxed_in": "r²SCAN", "starting_structure": "a calculated one from the Alexandria database"}, "values": {"unscreened_plasma_energy_of_free_electrons_eV": 6.6, "least_unscreened_plasma_energy_over_polarisations_eV": 6.45, "polarisation_of_plasmon_and_onset": "none, as they are those of the mean ε", "lowest_plasmon_eV": 12.48, "interband_onset_eV": null, "reflectance_percent": {"450 nm": 83, "550 nm": 82, "633 nm": 82, "650 nm": 82}, "permittivity_at_633_nm": {"ε1": -34, "ε2": 28}, "interband_ε2": {"0.5 eV": 165, "0.75 eV": 127, "1 eV": 89, "1.25 eV": 59, "1.5 eV": 46, "2 eV": 26, "3 eV": 9.0, "5 eV": 1.6}, "plasmonic_quality_−ε1/ε2_at_633_nm": 1.2, "colour_CIELAB": {"L*": 93, "a*": 0, "b*": -1, "C*": 1}, "sunlight_absorbed_by_an_opaque_piece_percent": 17, "daylight_through_a_10_nm_film_percent": 11, "width_of_hyperbolic_range_eV": 0.0, "absorption_of_a_small_sphere_in_water_um2_per_um3": {"400 to 700 nm": 5.5, "700 to 1350 nm": 1.6}, "mean_interband_ε2_from_800_to_2500_nm": 92}, "ground_state": {"method": "r²SCAN", "program": "dft", "energy_above_hull_meV_per_atom": 132, "magnetic_order": "none"}, "notes_on_the_results": {"notes": ["The free electrons' plasma energy is 6.60 eV (6.8 at 5° from a, 6.6 along b and 6.4 nearly perpendicular to the ab plane). With the transitions between bands, the lowest plasmon lies at 12.48 eV, where the mean ε₁ rises through zero and ε₂, with the free electrons' part, is 0.12.", "The mean ε₂ of the transitions between bands is already over 1 at 0.3 eV, the lowest energy that is looked at, so no onset is given. A clear window, in which it stays under 1 just above the plasmon, is looked for only where the plasmon lies under 5 eV.", "At 633 nm, depending on the polarisation, the reflectance runs from 77 to 86%, a contrast of 9 points.", "The absorption of a small sphere of it in water has no strong, clear peak between 0.5 and 5 eV, but rises to 66 μm² per μm³ by 5 eV. The sphere's plasmon needs ε₁ near −3.5 and a small ε₂."]}, "run_times": {"this_property": ["r²SCAN single point with independent-particle optics (9 atoms, 288 k-points, 144-point k-mesh for the optics, 120 bands, k·p interpolation between the k-points): 1.9 min on 4 vCPUs (Intel Xeon)."]}}